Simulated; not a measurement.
{"formula": "Sc8As3PSe3", "space_group": "R-3m", "property": "relaxed structure and formation energy", "method": {"name": "r²SCAN", "program": "dft", "known_error": "On compounds other than oxides and halides in our tests, it missed measured formation enthalpies by 0.06 eV per atom and volumes by 1.6% on average. Its competing phases and elements may have used any of our builds. Put on one zero, their energies agreed within 0.13 meV per atom in nine of ten, but about one magnetic run in fifty ended in another state."}, "notes": ["A learned potential took the relaxation's first steps, and DFT finished it. No distortion of lower symmetry was looked for, except any that an order of spins or orbitals brings, so the crystal may be unstable against one.", "The hull is built from a list of measured and predicted phases of these elements, in the same method. Most of those were relaxed by a learned potential and then loosely by DFT, which in a few left the potential's cell as it was.", "In our tests the cohesive energies of 22 transition metals missed by 0.4 eV per atom on average, and a compound carries its elements' errors in proportion.", "The states at the Fermi level are averaged over about 0.1 eV.", "A label such as Sc1 counts that element's sites, in the structure's order.", "The formation energy is relative to hcp Sc (ferromagnetic in r²SCAN, unlike the real metal; the moments lower that metal by about 40 meV per Sc atom), black As (not its usual form), black P (measured enthalpies usually start from red P or else from white P, which lies higher) and trigonal Se.", "Our list of phases has no other structure of this formula, so none was compared."], "values": {"formation_energy_eV_per_atom": -1.611, "energy_above_hull_meV_per_atom": 49, "cohesive_energy_eV_per_atom": 5.06, "band_gap_eV": 0.0, "states_at_fermi_level_per_eV_per_atom": 0.48, "unenhanced_sommerfeld_coefficient_mJ_per_K2_per_mol_of_atoms": 1.14, "density_g_per_cm3": 4.44, "volume_Å3_per_atom": 21.25, "magnetic_order": "none", "dimensions_of_bonding": 3, "is_polar": false, "nearest_neighbours_Å": {"Sc–P": 2.61, "Sc–As": 2.66, "Sc–Se": 2.75}, "neighbours": {"Sc1": "3 As at 2.66 Å and 3 Se at 2.77 Å [ScAs₃Se₃ octahedron]", "Sc2": "1 P at 2.61 Å, 2 As at 2.68 Å, 2 Se at 2.75 Å and 7 Sc at 3.64 to 3.83 Å", "As": "6 Sc (2 at 2.66 and 4 at 2.68 Å)", "P": "6 Sc at 2.61 Å", "Se": "6 Sc (4 at 2.75 and 2 at 2.77 Å)"}, "lowest_mixture_of_other_formulas": [{"formula": "Sc2AsSe", "space_group": "P6_3/mmc", "share_of_atoms": 0.533, "formation_energy_eV_per_atom": -1.767, "structure_is_from": "Alexandria"}, {"formula": "Sc2PSe", "space_group": "P6_3/mmc", "share_of_atoms": 0.267, "formation_energy_eV_per_atom": -1.861, "structure_is_by_analogy": true}, {"formula": "Sc7As3", "space_group": "I4/mcm", "share_of_atoms": 0.111, "formation_energy_eV_per_atom": -0.996, "structure_is_from": "the Materials Project"}, {"formula": "Sc5As3", "space_group": "Pnma", "share_of_atoms": 0.089, "formation_energy_eV_per_atom": -1.244, "structure_is_from": "the Materials Project"}], "energy_above_that_mixture_meV_per_atom": 49}, "structure": {"cell": {"a": 7.662, "c": 18.808}, "sites": [["Sc", "6c", 0, 0, 0.2448], ["Sc", "18h", 0.1582, 0.8418, 0.0821], ["As", "9d", 0.5, 0, 0.5], ["P", "3a", 0, 0, 0], ["Se", "9e", 0.5, 0, 0]], "relaxed_in": "r²SCAN", "before_relaxation": {"source": "a calculated one from the Alexandria database", "space_group": "R-3m", "cell": {"a": 7.679, "c": 18.847}, "sites": [["Sc", "6c", 0, 0, 0.2451], ["Sc", "18h", 0.1584, 0.8416, 0.0819], ["As", "9d", 0.5, 0, 0.5], ["P", "3a", 0, 0, 0], ["Se", "9e", 0.5, 0, 0]]}}, "notes_on_the_results": {"notes": ["Through its 3 As and 3 Se, Sc1 shares edges with 12 Sc, and corners with 6 Sc (Sc–As/Se–Sc 180°). Through its 2 As, 1 P and 2 Se, Sc2 shares edges with 8 Sc, and corners with 9 Sc (Sc–As/Se/P–Sc 94 to 180°).", "No lower state came from starting with parallel or opposed spins. The first, coarse run had moments, which died in the relaxation."]}, "run_times": {"relaxation_and_ground_state": ["The learned potential PET-MAD, first guess at the structure, which DFT may not use (15 atoms): 8 s on 4 vCPUs (AMD EPYC).", "r²SCAN single point, 7 runs (15 atoms): from 13 s (128 k-points, light settings) to 49 s (5×5×5 k-mesh, spin-polarised, light settings) on 4 vCPUs (Intel Xeon), summing to 2.8 min.", "r²SCAN single point, 5 runs: from 16 s (15 atoms, 7×7×7 k-mesh) to 28 s (30 atoms, 64 k-points, spin-polarised, light settings) on 16 vCPUs, summing to 1.8 min.", "r²SCAN relaxation, 2 runs (15 atoms, 5×5×5 k-mesh, spin-polarised, 4 steps): 9 to 15 s each on 16 vCPUs.", "r²SCAN single point with band energies (15 atoms, 5×5×5 k-mesh, bands at 101 k-points): 16 s on 16 vCPUs (Intel Xeon).", "Together these used 51 vCPU-minutes."]}}